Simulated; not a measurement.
{"formula": "NiPTe", "space_group": "Pmn2_1", "property": "electric field gradients and quadrupole couplings", "method": {"name": "r²SCAN", "program": "our DFT code", "known_error": "In our tests on 74 crystals, 83 quadrupole couplings of various elements lay typically 10% from the measured ones, and within 25% four times in five, though small ones can be far off."}, "notes": ["The gradients are for atoms at rest. Vzz is the tensor's principal value of largest size. A coupling is the size of eQVzz/h, for the isotope's tabulated quadrupole moment Q (Stone, IAEA, INDC(NDS)-0833, 2021).", "Spin–orbit coupling is left out, which can move the gradients at and beside Te. In our tests it moved some heavy elements' by next to nothing, and Bi's in Bi₂Se₃ by over half.", "The gradient at Ni is less sure than the known error says. In our repeats of gradients over 0.3 × 10²¹ V/m² that passed our other checks, our DFT code's and VASP's sizes differed by over a quarter at 17 of 48 sites of Ni and 12 of 44 of Ir, against 4% of all others."], "caution": "Some of these results are doubtful; see the notes after them.", "structure": {"cell": {"a": 3.722, "b": 4.914, "c": 5.922}, "sites": [["P", "2a", 0, 0.0312, 0], ["Ni", "2a", 0, 0.2045, 0.3628], ["Te", "2a", 0, 0.454, 0.7423]], "relaxed_in": "r²SCAN", "starting_structure": "a guess, made by putting other elements into a known structure and scaling its cell"}, "values": {"sites": {"P": {"Vzz_1e21_V_per_m2": 7.17, "asymmetry": 0.11}, "Ni": {"Vzz_1e21_V_per_m2": 2.41, "asymmetry": 0.22, "Vzz_axis": "along its bonds to P and Te", "isotope": "61Ni", "quadrupole_coupling_size_MHz": 9.46, "highest_NQR_line_MHz": 4.77}, "Te": {"Vzz_1e21_V_per_m2": -20.8, "asymmetry": 0.63}}}, "ground_state": {"method": "r²SCAN", "program": "our DFT code", "energy_above_hull_meV_per_atom": 161, "magnetic_order": "none"}, "notes_on_the_results": {"notes": ["By Löwdin's projections, Ni's d orbitals hold 8.80 electrons, and dxy + dx²−y² − (dxz + dyz)/2 − dz² is +0.08, with z along the axis of Vzz. These counts move charge from anions to cations, so they compare only between sites with like neighbours, and to about 0.03 electron. A positive imbalance makes Vzz more positive, but uneven p orbitals, which aren't counted, often outweigh it.", "At P and Te, a coarser mesh of k-points may change the gradient by up to a quarter, or by 0.04 × 10²¹ V/m² where it is small."]}, "run_times": {"this_property": ["Our DFT code, r²SCAN single point with electric field gradients (6 atoms, 3,520 k-points): 29 s on 16 vCPUs (AMD EPYC).", "Our DFT code, r²SCAN single point with electric field gradients (6 atoms, 1,728 k-points): 43 s on 4 vCPUs (AMD EPYC).", "Our DFT code, r²SCAN single point (6 atoms, 756 k-points): 43 s on 4 vCPUs (AMD EPYC).", "Together these used 13 vCPU-minutes."]}}